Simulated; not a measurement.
{"formula": "PbS", "space_group": "Pnma", "property": "large polarons", "method": {"name": "r²SCAN+rVV10, by Fröhlich's model and Feynman's solution of it, from the band masses, the Born charges and the vibrations at Γ, with the response to a field in r²SCAN", "program": "dft", "known_error": "In our tests on six simple semiconductors and halides, the electrons' coupling lay within 20% of the value that follows from measurements in five (listed by Devreese, arXiv:cond-mat/0004497) and was half of it in CuCl (whose measured phonon we took from memory), and holes, edges of d or f bands and compounds of Pb, Bi or Po weren't tested."}, "notes": ["Spin–orbit coupling is left out. Where the edge is made of the p, d or f levels of Pb, it can change a mass severalfold, and the other values change with the mass.", "Masses are in electron masses, at the polar phonons' energy from each band edge, and α is the Fröhlich coupling. The model leaves out short-range forces, which can trap a carrier whatever its α.", "Here k is in the reciprocal vectors of the cell that is given.", "The remaining notes are on the crystal's structure and ground state.", "Without spin–orbit coupling, the gap in r²SCAN+rVV10 of a compound of Pb, Bi or Po can be far wider than the real one, as it is in PbTe and Bi₂Te₃.", "With spin–orbit coupling a gap in r²SCAN+rVV10 is usually too narrow, so it needn't be nearer the real one than the gap without."], "caution": "Some of these results are doubtful; see the notes after them.", "structure": {"cell": {"a": 11.773, "b": 4.202, "c": 4.236}, "sites": [["Pb", "4c", 0.1253, 0.25, 0.1369], ["S", "4c", 0.3566, 0.25, 0.0792]], "relaxed_in": "r²SCAN+rVV10", "starting_structure": "a calculated one from the Materials Project"}, "values": {"electron_frohlich_coupling": null, "electron_polaron_binding_meV": null, "electron_polaron_mass_m_e": null, "hole_frohlich_coupling": 0.875, "hole_polaron_binding_meV": 25, "hole_polaron_mass_m_e": 0.42, "mean_longitudinal_polar_phonon_meV": 29}, "ground_state": {"method": "r²SCAN+rVV10", "program": "dft", "energy_above_hull_meV_per_atom": 14, "magnetic_order": "none"}, "notes_on_the_results": {"notes": ["ε∞ is 11.55 and ε₀ is 48.7, and 1/ε∞ − 1/ε₀, as a mean over directions, is 0.0644. The longitudinal polar modes that screen most lie at about 29 meV.", "Electrons, at a point near k = (0, 0.39, 0): the conductivity mass is 0.22, and α uses ⟨√m⟩² = 0.23. Summed over the polar modes, α is 0.68, and with a mean phonon of 29 meV the length √(ħ/2mω) is 23.9 Å. The polaron is bound by 19.6 meV, and its mass is 0.25. None of these numbers for the electrons counts as a value, since in r²SCAN+rVV10 another valley, or a flat stretch of the band, lies within 0.05 eV of their edge, and the model leaves that out.", "Holes, at a point near k = (0, 0, 0.4): the conductivity mass is 0.35, and α uses ⟨√m⟩² = 0.39. Summed over the polar modes, α is 0.88, and with a mean phonon of 29 meV the length √(ħ/2mω) is 18.4 Å. The polaron is bound by 25.5 meV, and its mass is 0.42. With the band's anisotropy, the coupling is taken to add to the polaron's mass as α = 0.99 would in a round band. By direction and band, the masses run from about 0.26 to 1.1 or more, so one mass stands for them only roughly. Another valley, 0.10 eV further from the gap, is left out.", "The lowest vibration at Γ, at 14 cm⁻¹, is too near zero to tell whether the crystal would distort.", "With so narrow a calculated gap, ε∞ and a light band's mass can be far off, and the polarons' values with them.", "The remaining notes are on the crystal's structure and ground state.", "Started from a learned potential's guess instead, DFT relaxes the crystal into another form, with space group Fm-3m and 26.22 Å³ per atom, which is 14 meV per atom lower.", "The crystal lies 14 meV per atom above another structure of this formula, a measured one (COD 9013402) in space group Fm-3m."]}, "run_times": {"this_property": ["r²SCAN+rVV10 finite-difference Γ-point phonons with their ground state (8 atoms, 120 k-points): 81 s on 16 vCPUs (AMD EPYC).", "r²SCAN DFPT permittivity and Born charges with their ground state (8 atoms, 120 k-points, 288-point k-mesh for the field's response in a reduced basis): 3.6 min on 16 vCPUs (AMD EPYC).", "r²SCAN+rVV10 single point with band energies, 2 runs (8 atoms, 50 k-points): 5 s (bands at 99 k-points) and 7 s (bands at 105 k-points) on 16 vCPUs (AMD EPYC).", "r²SCAN+rVV10 single point with band energies, 7 runs (8 atoms, 50 k-points): from 5 s (bands at 1 k-point) to 6 s (bands at 16 k-points) on 4 vCPUs (AMD EPYC), summing to 38 s.", "Together these used 85 vCPU-minutes."]}}